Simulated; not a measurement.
{"series": "cyclo[C(CH3)(SiCl3)CHCHCHCH]* → cyclo[C(CH3)(SiCl2)CHCHCHCH]* + Cl*, on the clean faces of conductors", "what_changes": "the face", "about": "These values are gathered from the members' own records, and the series may have further members that aren't given here. A pair of members is compared in the methods that have both. The methods disagree on it if two put it in opposite orders, each by more than any stated margin, and it's otherwise too close to tell if one is within that margin. Signs are counted likewise. A percentage is null where the mean size is within the margin. Agreement between methods doesn't show that they're right.", "quantities": [{"quantity": "the reaction's energy, in eV", "methods_and_checks": ["Plane-wave PAW DFT. rev-vdW-DF2 made the structures and vibrations, from starts that learned potentials proposed, and r²SCAN+rVV10, optB88-vdW and RPBE are single points on those structures. optB88-vdW is close kin to rev-vdW-DF2, so their agreement shows little, and RPBE has no dispersion, so it binds large fragments too weakly. A star marks what is adsorbed. Each fragment is alone in its cell on a clean face, where a film that grows is crowded and rough. Energies are electronic, with no zero-point energy unless they say so. Against 9 binding energies of H, O and small molecules on Ru, Rh and Ir, derived from measurements, the mean absolute error was 0.33 eV (29% of the mean size) in rev-vdW-DF2, 0.49 (43%) in r²SCAN+rVV10, 0.33 (29%) in optB88-vdW and 0.29 (25%) in RPBE. In rev-vdW-DF2, all of them were too strong. RPBE's error is mostly that of NH₃ and two alkanes, which it binds too weakly or not at all. In rev-vdW-DF2, 7 differences between them of over 0.2 eV (0.61 on average) were 25% off, and 100% had the right sign. So rev-vdW-DF2 missed our pass mark (0.2 eV and 25%, with differences under 50% off and 85% right in sign). Trends between faces are barely tested. No measured case had a halogen, a precursor or a large ligand, or was on Mo or a compound."], "members": [{"member": "HfSi(210)", "note": "cyclo[C(CH3)(SiCl3)CHCHCHCH]* is taken as it lands from the gas, with no full bond from its Si to the slab. A form with one may be much lower, and may be the one in which it lands on another face.", "rev-vdW-DF2": -1.99, "r²SCAN+rVV10": -1.92, "optB88-vdW": -2.0, "RPBE": -1.54}, {"member": "PtSi(011)", "note": "cyclo[C(CH3)(SiCl3)CHCHCHCH]* is taken as it lands from the gas, with no full bond from its Si to the slab. A form with one may be much lower, and may be the one in which it lands on another face.", "rev-vdW-DF2": -1.39, "r²SCAN+rVV10": -1.49, "optB88-vdW": -1.4, "RPBE": -1.03}, {"member": "ScSi(010)", "note": "cyclo[C(CH3)(SiCl3)CHCHCHCH]* is taken as it lands from the gas, with no full bond from its Si to the slab. A form with one may be much lower, and may be the one in which it lands on another face.", "rev-vdW-DF2": -2.63, "r²SCAN+rVV10": -2.66, "optB88-vdW": -2.71, "RPBE": -2.72}, {"member": "ZrSi₂(021)", "note": "cyclo[C(CH3)(SiCl3)CHCHCHCH]* is taken as it lands from the gas, with no full bond from its Si to the slab. A form with one may be much lower, and may be the one in which it lands on another face.", "rev-vdW-DF2": -1.18, "r²SCAN+rVV10": -1.23, "optB88-vdW": -1.08, "RPBE": -0.69}], "agreement": {"margin": 0.05, "all methods but RPBE": {"on_each_member's_sign": {"agree": 4, "disagree": 0}, "on_each_pair's_order": {"agree": 6, "disagree": 0}}, "all methods": {"on_each_member's_sign": {"agree": 4, "disagree": 0}, "on_each_pair's_order": {"agree": 6, "disagree": 0}}, "r²SCAN+rVV10 against rev-vdW-DF2": {"on_each_member's_sign": {"agree": 4, "disagree": 0}, "on_each_pair's_order": {"agree": 6, "disagree": 0}, "mean_difference": -0.0275, "mean_absolute_difference_as_percent_of_the_mean_size": 3.5, "mean_absolute_difference_in_changes_between_members_as_percent_of_their_mean_size": 10.7}, "optB88-vdW against rev-vdW-DF2": {"on_each_member's_sign": {"agree": 4, "disagree": 0}, "on_each_pair's_order": {"agree": 6, "disagree": 0}, "mean_difference": 0.0, "mean_absolute_difference_as_percent_of_the_mean_size": 2.8, "mean_absolute_difference_in_changes_between_members_as_percent_of_their_mean_size": 10.9}, "RPBE against rev-vdW-DF2": {"on_each_member's_sign": {"agree": 4, "disagree": 0}, "on_each_pair's_order": {"agree": 6, "disagree": 0}, "mean_difference": 0.302, "mean_absolute_difference_as_percent_of_the_mean_size": 19.3, "mean_absolute_difference_in_changes_between_members_as_percent_of_their_mean_size": 37.0}}}, {"quantity": "the barrier, as the rise from the reactants to the highest of them, the top and the products, in eV", "methods_and_checks": ["Plane-wave PAW DFT. rev-vdW-DF2 made the structures and vibrations, from starts that learned potentials proposed, and r²SCAN+rVV10, optB88-vdW and RPBE are single points on those structures. optB88-vdW is close kin to rev-vdW-DF2, so their agreement shows little, and RPBE has no dispersion, so it binds large fragments too weakly. A star marks what is adsorbed. Each fragment is alone in its cell on a clean face, where a film that grows is crowded and rough. Energies are electronic, with no zero-point energy unless they say so. Against 15 barriers of small molecules on Ru, Rh, Ir and NiAl, derived from measurements (three are those of functionals that match molecular beams, one of them RPBE), the mean absolute error was 0.41 eV (46% of the mean size) in rev-vdW-DF2, 0.50 (55%) in r²SCAN+rVV10, 0.35 (39%) in optB88-vdW and 0.16 (18%) in RPBE. On average rev-vdW-DF2 put the 7 from the gas 0.56 eV (77%) too low, the 5 splittings on the surface 0.29 eV (31%) too low and the 3 recombinations 0.28 eV (22%) too high. In rev-vdW-DF2, 29 differences between them of over 0.2 eV (0.87 on average) were 58% off, and 86% had the right sign. So rev-vdW-DF2 missed our pass mark (0.2 eV and 25%, with differences under 50% off and 85% right in sign). RPBE met it. Trends between faces are barely tested. No measured case had a halogen, a precursor or a large ligand, or was on Mo or a silicide."]}]}